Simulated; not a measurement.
{"step": "CHCHCHCHCH* → CHCHCHCCH* + H*", "face": "CoSi(100)", "about": "Part of a network of reactions for the thermal atomic layer deposition of CoSi on itself. The slab was cut from the crystal at rev-vdW-DF2's lattice (a = 4.419 Å), and is 7.5 Å thick, with its lowest 50% of atoms held and Co and Si outermost. In rev-vdW-DF2 it had the lowest surface energy, by only 1 to 3%, of 29 endings of 6 low-index faces that aren't polar, each in its smallest cell, at chemical potentials midway between those of the film's equilibria with its two neighbouring solids. In rev-vdW-DF2's tests of this slab with Cl, CO and an adatom, a finer k-mesh than the energies' moved an energy of adsorption by up to 0.008 eV (0.5%), a wider cell (where the site was the same) by 0.005 eV (0.3%), and more held layers by 0.01 eV (0.7%), where the percentages are of those energies' mean size. The clean slab has no moment in rev-vdW-DF2, but r²SCAN+rVV10 has a magnetic state that is 20 meV an atom lower, which isn't used.", "method": "Plane-wave PAW DFT in our DFT code. rev-vdW-DF2 made the structures and vibrations, from starts that learned potentials proposed, and r²SCAN+rVV10, optB88-vdW and RPBE are single points on those structures. optB88-vdW is close kin to rev-vdW-DF2, so their agreement shows little, and RPBE has no dispersion, so it binds large fragments too weakly. A star marks what is adsorbed. Each fragment is alone in its cell on a clean face, where a film that grows is crowded and rough. Energies are electronic, with no zero-point energy unless they say so. The slab is Co48Si48, with its lowest 48 atoms held, in a cell of 1.17 nm² by 25 Å, with a dipole correction. Its k-mesh is 2×2 shifted for structures and 3×3 for energies, which are extrapolated from a Gaussian smearing of 0.2 eV. Each energy had a search for lower electronic states. rev-vdW-DF2's also tested for a magnet, and the other methods have spin only where it found one. Wavenumbers are with the slab held still, so by the reduced mass the stretch of a bond to one of its atoms is too low, by up to about half where that atom is much the lighter. Reactants and products are each at their lowest found, and apart, from runs that aren't among those timed here. Atoms count as bonded within 1.22 times the sum of their covalent radii plus 0.1 Å, and hollows of different stacking aren't told apart.", "search": "The learned potential PET-MAD began 18 scans and 40 guesses with the bonds half made, and refined the lowest, which it also tried at 24 other places. Another learned potential climbed from 32 copies of the lowest tops. DFT tried 4 of the lowest paths, and a lower one may exist. Moves between sites and conformers are taken to be faster than the step. One calculator jumped between all these structures, which is the likely cause of any warning on its trajectory's energy.", "known_errors": ["Against 15 barriers of small molecules on Ru, Rh, Ir and NiAl, derived from measurements (three are those of functionals that match molecular beams, one of them RPBE), the mean absolute error was 0.41 eV (46% of the mean size) in rev-vdW-DF2, 0.50 (55%) in r²SCAN+rVV10, 0.35 (39%) in optB88-vdW and 0.16 (18%) in RPBE. On average rev-vdW-DF2 put the 7 from the gas 0.56 eV (77%) too low, the 5 splittings on the surface 0.29 eV (31%) too low and the 3 recombinations 0.28 eV (22%) too high. In rev-vdW-DF2, 29 differences between them of over 0.2 eV (0.87 on average) were 58% off, and 86% had the right sign. So rev-vdW-DF2 missed our pass mark (0.2 eV and 25%, with differences under 50% off and 85% right in sign). RPBE met it. Trends between faces are barely tested. No measured case had a halogen, a precursor or a large ligand, or was on Mo or a silicide.", "A random 162 steps were searched again on PET-MAD alone, about three times as hard and from another seed. In rev-vdW-DF2 its top was over 0.1 eV lower (about 14% of a typical barrier) in 24, and that much higher in 11. Only 10 of the lower ones were converged saddles that lead to the products, and those were at most 0.5 eV lower.", "As a test of the program alone, VASP made r²SCAN+rVV10 single points on the same structures for 1099 steps of smaller fragments without spin. Its barriers differed from our DFT code's by a mean 0.004 eV (0.6% of their mean size), and by at most 0.03."], "outcome": "The top is a saddle that was converged on DFT's forces, with a negative curvature along its mode. DFT relaxations from its two sides gave the structures before and after it. Those could stop at 0.05 eV/Å, so either may be a shelf and no true minimum.", "top_above_the_reactants_eV": {"rev-vdW-DF2": 0.84, "r²SCAN+rVV10": 0.89, "optB88-vdW": 0.91, "RPBE": 0.96, "range": "0.12 eV, 13% of their mean size (0.07 eV without RPBE)"}, "reaction_energy_eV": {"rev-vdW-DF2": 0.5, "r²SCAN+rVV10": 0.44, "optB88-vdW": 0.64, "RPBE": 0.82, "range": "0.38 eV, 63% of their mean size (0.20 eV without RPBE)", "signs": "agree"}, "rates": {"about": "By transition-state theory, at kT/h over the highest in free energy of the top and the two sides, with no tunnelling, diffusion or count of equivalent paths. Where two fragments meet, a constant is per site, and is to be multiplied by both coverages. The adsorbate's atoms vibrate harmonically on a rigid slab, with imaginary modes and those under 50 cm⁻¹ raised to that, which understates the entropy of what is loosely bound.", "°C": [200, 300, 400], "forward": {"rev-vdW-DF2_zero_point_change_to_the_top_eV": -0.15, "rev-vdW-DF2_prefactor_over_the_top_at_300_°C_per_s": "7.1e+12", "log10_rate_constant_per_s": {"rev-vdW-DF2": [5.4, 6.8, 7.7], "r²SCAN+rVV10": [4.8, 6.3, 7.3], "optB88-vdW": [4.7, 6.1, 7.2], "RPBE": [4.1, 5.6, 6.8], "range": [1.3, 1.2, 0.9], "range_without_RPBE": [0.7, 0.7, 0.5]}}, "backward": {"rev-vdW-DF2_zero_point_change_to_the_top_eV": 0.0, "rev-vdW-DF2_prefactor_over_the_top_at_300_°C_per_s": "1.9e+13", "log10_rate_constant_per_s": {"rev-vdW-DF2": [9.7, 10.4, 10.9], "r²SCAN+rVV10": [8.4, 9.3, 10.0], "optB88-vdW": [10.4, 10.9, 11.3], "RPBE": [11.8, 12.1, 12.3], "range": [3.4, 2.8, 2.3], "range_without_RPBE": [2.0, 1.6, 1.3]}}}, "in_rev-vdW-DF2": {"apart": {"CHCHCHCHCH*": "C to 1 Co and 1 Si (×2); C to 1 Co", "CHCHCHCCH*": "C to 2 Co and 1 Si; C to 1 Co and 1 Si (×2); C to 1 Co (×2)", "H*": "H to 1 Co and 1 Si"}, "along_the_path": {"before": {"eV_against_the_top_on_the_structures_mesh": -0.72, "parting_C7–H8_Å": 1.1, "bonded": "C to 1 Co and 1 Si (×2); C to 1 Co"}, "top": {"eV_against_the_top_on_the_structures_mesh": 0.0, "parting_C7–H8_Å": 1.64, "bonded": "C to 1 Co and 1 Si (×2); C to 2 Co; H to 1 Co"}, "after": {"eV_against_the_top_on_the_structures_mesh": -0.3, "parting_C7–H8_Å": 2.38, "bonded": "C to 1 Co and 1 Si (×2); C to 2 Co; H to 2 Co"}}, "at_the_top": {"bonds_to_the_slab_Å": {"C1–Si(s)": [1.86], "C1–Co(s)": [2.06], "C7–Co(s)": [2.0, 2.12], "H8–Co(s)": [1.53], "C9–Si(s)": [1.84], "C9–Co(s)": [2.01]}, "own_bonds_Å": {"C1–C3": 1.43, "C3–C5": 1.38, "C5–C7": 1.43, "C7–C9": 1.43}, "bader_charge_e": -1.91, "bader_charges_e": {"C1": -0.84, "C3": -0.01, "C5": -0.02, "C7": -0.27, "C9": -0.84}, "work_function_eV": {"clean": 4.79, "with_it": 4.45}, "d_band_centre_of_the_bonded_atoms_when_clean_eV": -1.15, "largest_move_of_a_slab_atom_Å": 0.44, "wavenumbers_cm-1": "792i 126 194 288 301 351 374 429 493 534 615 673 698 736 766 798 916 968 1071 1084 1201 1254 1273 1419 1481 1783 2982 3019 3021 3041", "structure_Å": "C1 0.00 0.00 1.60; H2 0.61 0.79 2.05; C3 -0.32 -1.08 2.48; H4 0.29 -1.15 3.40; C5 -1.32 -2.01 2.35; H6 -1.43 -2.73 3.17; C7 -2.25 -2.21 1.29; H8 -3.08 -0.86 0.87; C9 -3.30 -3.18 1.37; H10 -3.44 -3.84 2.23; Si(s) -1.01 0.57 0.14; Co(s) 1.15 -0.60 0.01; Co(s) -2.54 -1.16 -0.53; Co(s) -1.95 -3.69 -0.03; Si(s) -4.54 -2.71 0.10"}}, "run_times": ["a search for a fragment's poses with the learned potential PET-MAD (106 atoms): 1,251 s on 16 vCPUs (AMD EPYC).", "a search for a step's saddles with the learned potential PET-MAD (106 atoms): 1,113 s on 16 vCPUs (AMD EPYC).", "rev-vdW-DF2 search for a saddle and its ends in our DFT code, with the learned potential PET-MAD choosing the steps, 2 runs (106 atoms): 655 to 1,307 s each on 16 vCPUs (AMD EPYC, Intel Xeon).", "rev-vdW-DF2 relaxation of a slab in our DFT code (96 atoms): 26 s on 16 vCPUs (AMD EPYC).", "rev-vdW-DF2 single point on a slab in our DFT code, with a search for lower electronic states, 3 runs (96 to 106 atoms): 18 to 842 s each on 16 vCPUs (AMD EPYC).", "r²SCAN+rVV10 single point on a slab in our DFT code, with a search for lower electronic states, 2 runs (96 to 106 atoms): 173 to 427 s each on 16 vCPUs (AMD EPYC).", "optB88-vdW single point on a slab in our DFT code, with a search for lower electronic states, 2 runs (96 to 106 atoms): 42 to 74 s each on 16 vCPUs (AMD EPYC).", "RPBE single point on a slab in our DFT code, with a search for lower electronic states, 2 runs (96 to 106 atoms): 36 to 79 s each on 16 vCPUs (AMD EPYC).", "searches for saddles and their ends with a learned potential, and not DFT (106 atoms): 13 s on one shared H100.", "rev-vdW-DF2 force constants of an adsorbate by finite differences in our DFT code, 2 runs (106 atoms): 644 to 679 s each on 16 vCPUs (AMD EPYC)."]}